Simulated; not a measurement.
{"formula": "CoSeO4·H2O", "space_group": "C2/c", "property": "infrared spectrum", "method": {"name": "r²SCAN+U (U = 2.3 eV on Co), from the harmonic vibrations at Γ and the Born charges, with those charges from Berry phases, and with the electronic permittivity in HSE06", "program": "dft", "known_error": "In our tests of r²SCAN on 200 measured infrared and Raman lines of 41 crystals, half of the frequencies were within 1.6% and nine in ten within 7%, soft ones worst, but no intensity was compared with a measurement; none of those tests was on a magnet."}, "notes": ["In our tests HSE06's electronic permittivity was 5% below the measured one in MnO, and 7 to 25% below PBEsol+U's in four oxides.", "By symmetry, the optical modes are 11Ag + 13Bg, seen in Raman spectra alone; and 13Au + 14Bu, seen in infrared spectra alone.", "Only a few kinds of bond are examined in naming a mode's motion, so it may also stretch others.", "The lines are at their harmonic, transverse frequencies. Stability away from Γ wasn't calculated. Intensities are areas, averaged over directions and for a mole of the formula as it's written. A relative one has the largest as 100, and is null where symmetry forbids the line. Brackets give the direction of the field that is absorbed. Only the main shares of the kinetic energy are given.", "Harmonic stretches of bonds to H lie several per cent above the real ones.", "The remaining notes are on the crystal's structure and ground state.", "In our tests on oxides, the gap in r²SCAN with a U missed measured ones by 0.5 eV on average, and was about as often too wide as too narrow.", "r²SCAN+U can choose the wrong magnetic order, or give one to a crystal that really has none."], "structure": {"cell": {"a": 7.064, "b": 8.055, "c": 7.563, "beta": 116.59}, "sites": [["Co", "4c", 0.25, 0.25, 0], ["H", "8f", 0.0792, 0.0473, 0.7013], ["Se", "4e", 0, 0.4133, 0.25], ["O", "4e", 0, 0.8801, 0.25], ["O", "8f", 0.0108, 0.2977, 0.0765], ["O", "8f", 0.2154, 0.4691, 0.8482]], "relaxed_in": "r²SCAN+U (U = 2.3 eV on Co)", "starting_structure": "a calculated one from the Materials Project"}, "values": {"infrared_active_lines": 27, "strongest_line_cm-1": 3327, "its_intensity_km_per_mol": 2622, "total_intensity_km_per_mol": 6847, "highest_polar_longitudinal_frequency_cm-1": 3395, "lines": [{"frequency_cm-1": 51, "symmetry": "Bg", "relative_intensity": null, "raman_active": true, "kinetic_energy": "O 80%, Se 20%", "motion": "turns SeO₄ groups"}, {"frequency_cm-1": 104, "symmetry": "Au (∥ b)", "relative_intensity": 0, "raman_active": false, "kinetic_energy": "O 61%, Co 34%"}, {"frequency_cm-1": 108, "symmetry": "Bg", "relative_intensity": null, "raman_active": true, "kinetic_energy": "O 65%, Se 34%", "motion": "shifts SeO₄ groups"}, {"frequency_cm-1": 110, "symmetry": "Bu (⊥ b)", "relative_intensity": 0, "raman_active": false, "kinetic_energy": "O 73%, Co 23%", "motion": "turns SeO₄ groups"}, {"frequency_cm-1": 113, "symmetry": "Ag", "relative_intensity": null, "raman_active": true, "kinetic_energy": "O 52%, Se 48%", "motion": "shifts SeO₄ groups"}, {"frequency_cm-1": 160, "symmetry": "Bu (⊥ b)", "relative_intensity": 3, "raman_active": false, "kinetic_energy": "Co 54%, O 35%"}, {"frequency_cm-1": 162, "symmetry": "Bg", "relative_intensity": null, "raman_active": true, "kinetic_energy": "Se 51%, O 46%", "motion": "shifts SeO₄ groups"}, {"frequency_cm-1": 168, "symmetry": "Bu (⊥ b)", "relative_intensity": 0, "raman_active": false, "kinetic_energy": "Co 61%, O 38%"}, {"frequency_cm-1": 170, "symmetry": "Au (∥ b)", "relative_intensity": 0, "raman_active": false, "kinetic_energy": "Co 72%, O 22%"}, {"frequency_cm-1": 213, "symmetry": "Au (∥ b)", "relative_intensity": 4, "raman_active": false, "kinetic_energy": "Co 68%, O 31%"}, {"frequency_cm-1": 218, "symmetry": "Bg", "relative_intensity": null, "raman_active": true, "kinetic_energy": "O 95%", "motion": "turns SeO₄ groups"}, {"frequency_cm-1": 224, "symmetry": "Bu (⊥ b)", "relative_intensity": 2, "raman_active": false, "kinetic_energy": "Co 42%, O 37%"}, {"frequency_cm-1": 225, "symmetry": "Ag", "relative_intensity": null, "raman_active": true, "kinetic_energy": "O 88%", "motion": "turns SeO₄ groups"}, {"frequency_cm-1": 244, "symmetry": "Bg", "relative_intensity": null, "raman_active": true, "kinetic_energy": "O 76%, H 18%", "motion": "shifts H₂O groups"}, {"frequency_cm-1": 249, "symmetry": "Ag", "relative_intensity": null, "raman_active": true, "kinetic_energy": "O 92%", "motion": "shifts H₂O groups"}, {"frequency_cm-1": 258, "symmetry": "Au (∥ b)", "relative_intensity": 0, "raman_active": false, "kinetic_energy": "Co 44%, O 42%"}, {"frequency_cm-1": 260, "symmetry": "Bu (⊥ b)", "relative_intensity": 5, "raman_active": false, "kinetic_energy": "O 62%, Se 18%"}, {"frequency_cm-1": 278, "symmetry": "Bu (⊥ b)", "relative_intensity": 4, "raman_active": false, "kinetic_energy": "O 64%, Co 28%"}, {"frequency_cm-1": 310, "symmetry": "Ag", "relative_intensity": null, "raman_active": true, "kinetic_energy": "O 95%", "motion": "bends SeO₄ groups"}, {"frequency_cm-1": 313, "symmetry": "Bg", "relative_intensity": null, "raman_active": true, "kinetic_energy": "O 87%", "motion": "shifts H₂O groups"}, {"frequency_cm-1": 316, "symmetry": "Au (∥ b)", "relative_intensity": 2, "raman_active": false, "kinetic_energy": "O 81%"}, {"frequency_cm-1": 324, "symmetry": "Bu (⊥ b)", "relative_intensity": 1, "raman_active": false, "kinetic_energy": "O 81%", "motion": "shifts H₂O groups"}, {"frequency_cm-1": 327, "symmetry": "Au (∥ b)", "relative_intensity": 0, "raman_active": false, "kinetic_energy": "O 70%, Co 24%"}, {"frequency_cm-1": 401, "symmetry": "Bu (⊥ b)", "relative_intensity": 6, "raman_active": false, "kinetic_energy": "O 73%, Se 21%", "motion": "bends SeO₄ groups"}, {"frequency_cm-1": 403, "symmetry": "Ag", "relative_intensity": null, "raman_active": true, "kinetic_energy": "O 93%", "motion": "bends SeO₄ groups"}, {"frequency_cm-1": 422, "symmetry": "Bg", "relative_intensity": null, "raman_active": true, "kinetic_energy": "O 78%, Se 21%", "motion": "bends SeO₄ groups"}, {"frequency_cm-1": 431, "symmetry": "Au (∥ b)", "relative_intensity": 1, "raman_active": false, "kinetic_energy": "O 72%", "motion": "bends SeO₄ groups"}, {"frequency_cm-1": 447, "symmetry": "Ag", "relative_intensity": null, "raman_active": true, "kinetic_energy": "O 90%", "motion": "bends SeO₄ groups"}, {"frequency_cm-1": 456, "symmetry": "Bg", "relative_intensity": null, "raman_active": true, "kinetic_energy": "O 81%", "motion": "bends SeO₄ groups"}, {"frequency_cm-1": 461, "symmetry": "Au (∥ b)", "relative_intensity": 4, "raman_active": false, "kinetic_energy": "O 95%", "motion": "bends SeO₄ groups"}, {"frequency_cm-1": 465, "symmetry": "Bu (⊥ b)", "relative_intensity": 16, "raman_active": false, "kinetic_energy": "O 70%, Se 15%", "motion": "bends SeO₄ groups"}, {"frequency_cm-1": 655, "symmetry": "Bg", "relative_intensity": null, "raman_active": true, "kinetic_energy": "H 81%, O 18%", "motion": "turns H₂O groups"}, {"frequency_cm-1": 666, "symmetry": "Bu (⊥ b)", "relative_intensity": 10, "raman_active": false, "kinetic_energy": "H 80%, O 18%", "motion": "turns H₂O groups"}, {"frequency_cm-1": 803, "symmetry": "Bu (⊥ b)", "relative_intensity": 32, "raman_active": false, "kinetic_energy": "O 73%, Se 16%", "motion": "stretches Se–O antisymmetrically"}, {"frequency_cm-1": 806, "symmetry": "Ag", "relative_intensity": null, "raman_active": true, "kinetic_energy": "O 86%", "motion": "stretches Se–O"}, {"frequency_cm-1": 813, "symmetry": "Au (∥ b)", "relative_intensity": 11, "raman_active": false, "kinetic_energy": "O 89%", "motion": "stretches Se–O"}, {"frequency_cm-1": 816, "symmetry": "Bg", "relative_intensity": null, "raman_active": true, "kinetic_energy": "O 78%, Se 21%", "motion": "stretches Se–O antisymmetrically"}, {"frequency_cm-1": 852, "symmetry": "Ag", "relative_intensity": null, "raman_active": true, "kinetic_energy": "O 92%", "motion": "stretches Se–O"}, {"frequency_cm-1": 867, "symmetry": "Au (∥ b)", "relative_intensity": 9, "raman_active": false, "kinetic_energy": "O 87%", "motion": "stretches Se–O"}, {"frequency_cm-1": 879, "symmetry": "Bu (⊥ b)", "relative_intensity": 18, "raman_active": false, "kinetic_energy": "O 78%, Se 19%", "motion": "stretches Se–O antisymmetrically"}, {"frequency_cm-1": 882, "symmetry": "Bg", "relative_intensity": null, "raman_active": true, "kinetic_energy": "O 60%, H 24%, Se 15%", "motion": "stretches Se–O antisymmetrically"}, {"frequency_cm-1": 913, "symmetry": "Au (∥ b)", "relative_intensity": 0, "raman_active": false, "kinetic_energy": "H 96%", "motion": "turns H₂O groups"}, {"frequency_cm-1": 923, "symmetry": "Bu (⊥ b)", "relative_intensity": 9, "raman_active": false, "kinetic_energy": "H 77%, O 17%", "motion": "turns H₂O groups"}, {"frequency_cm-1": 938, "symmetry": "Ag", "relative_intensity": null, "raman_active": true, "kinetic_energy": "H 97%", "motion": "turns H₂O groups"}, {"frequency_cm-1": 949, "symmetry": "Bg", "relative_intensity": null, "raman_active": true, "kinetic_energy": "H 67%, O 27%", "motion": "turns H₂O groups"}, {"frequency_cm-1": 1599, "symmetry": "Ag", "relative_intensity": null, "raman_active": true, "kinetic_energy": "H 94%", "motion": "bends H₂O groups"}, {"frequency_cm-1": 1612, "symmetry": "Au (∥ b)", "relative_intensity": 3, "raman_active": false, "kinetic_energy": "H 94%", "motion": "bends H₂O groups"}, {"frequency_cm-1": 3311, "symmetry": "Ag", "relative_intensity": null, "raman_active": true, "kinetic_energy": "H 96%", "motion": "stretches O–H symmetrically"}, {"frequency_cm-1": 3324, "symmetry": "Au (∥ b)", "relative_intensity": 19, "raman_active": false, "kinetic_energy": "H 96%", "motion": "stretches O–H symmetrically"}, {"frequency_cm-1": 3327, "symmetry": "Bu (⊥ b)", "relative_intensity": 100, "raman_active": false, "kinetic_energy": "H 92%", "motion": "stretches O–H antisymmetrically"}, {"frequency_cm-1": 3331, "symmetry": "Bg", "relative_intensity": null, "raman_active": true, "kinetic_energy": "H 92%", "motion": "stretches O–H antisymmetrically"}]}, "ground_state": {"method": "r²SCAN+U", "program": "dft", "energy_above_hull_meV_per_atom": 0, "magnetic_order": "antiferromagnetic"}, "notes_on_the_results": {"notes": ["The Born charges, as means over directions and each element's atoms, are 2.35 for Co, 0.68 for H, 3.50 for Se and −1.44 for O. A line's dipole needn't follow from the mean Born charges, since their principal values run from 1.81 to 2.78 for Co, from 0.33 to 1.32 for H and from −2.41 to −0.89 for O."]}, "run_times": {"this_property": ["r²SCAN+U finite-difference Γ-point phonons with their ground state (36 atoms, 24 k-points, spin-polarised): 34 min on 16 vCPUs (AMD EPYC).", "r²SCAN+U single point with Berry-phase polarisation, 28 runs (36 atoms, 36 k-points, spin-polarised): 16 to 47 s each on 16 vCPUs (AMD EPYC), summing to 18 min.", "HSE06 single point (36 atoms, 8 k-points, spin-polarised): 5.9 min on 16 vCPUs (AMD EPYC).", "HSE06 DFPT permittivity and Born charges with their ground state (36 atoms, 8 k-points, further k-points of its own for the field's response, spin-polarised): 4.0 min on 32 vCPUs (AMD EPYC).", "Together these used 17 vCPU-hours."]}}